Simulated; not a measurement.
{"formula": "C16H13BrN2O2", "space_group": "P-1", "property": "band gap", "method": {"name": "HSE06, without phonons or spin–orbit coupling, but for the values that name the coupling", "program": "dft", "known_error": "In our tests on crystals of molecules or rare-gas atoms, HSE06's gap was 2 to 4.6 eV narrower than our G₀W₀'s and 3.8 narrower than one measured band gap, though 0.3 above one edge of absorption."}, "notes": ["HSE06's band edges were sought on its k-mesh, at points where the ground state's bands lie at or near their edges, and where its own levels pointed to a narrower gap. So a place that symmetry doesn't fix is usually taken from those bands, and is only rough.", "Coordinates of k are in the reciprocal axes of the conventional cell."], "structure": {"cell": {"a": 8.406, "b": 9.614, "c": 9.896, "alpha": 68.33, "beta": 67.8, "gamma": 89.41}, "sites": [["C", "2i", 0.0138, 0.2909, 0.1051], ["C", "2i", 0.0502, 0.7504, 0.9876], ["C", "2i", 0.0525, 0.7896, 0.7312], ["C", "2i", 0.1253, 0.8889, 0.1865], ["C", "2i", 0.1792, 0.8753, 0.9178], ["C", "2i", 0.1853, 0.9103, 0.6632], ["C", "2i", 0.189, 0.7611, 0.2864], ["C", "2i", 0.2492, 0.9549, 0.7534], ["C", "2i", 0.2494, 0.9267, 0.0144], ["C", "2i", 0.3293, 0.4558, 0.186], ["C", "2i", 0.3195, 0.5314, 0.6629], ["C", "2i", 0.3252, 0.3871, 0.663], ["C", "2i", 0.4018, 0.8444, 0.029], ["C", "2i", 0.4287, 0.5842, 0.7151], ["C", "2i", 0.457, 0.5069, 0.2363], ["C", "2i", 0.4659, 0.6503, 0.24], ["H", "2i", -0.0033, 0.6854, 0.1147], ["H", "2i", 0.0035, 0.7598, 0.6573], ["H", "2i", -0.0107, 0.8588, 0.2132], ["H", "2i", 0.1166, 0.3865, 0.0487], ["H", "2i", 0.134, 0.9842, 0.2197], ["H", "2i", 0.1967, 0.4444, 0.2725], ["H", "2i", 0.234, 0.6014, 0.6188], ["H", "2i", 0.2442, 0.3436, 0.6196], ["H", "2i", 0.2998, 0.0474, 0.9491], ["H", "2i", 0.3502, 0.3469, 0.177], ["H", "2i", 0.3498, 0.052, 0.6988], ["H", "2i", 0.3388, 0.5378, 0.0708], ["H", "2i", 0.4281, 0.6971, 0.7154], ["O", "2i", 0.1161, 0.68, 0.4256], ["O", "2i", 0.4602, 0.1469, 0.0771], ["N", "2i", 0.3556, 0.751, 0.1873], ["N", "2i", 0.4296, 0.2955, 0.7132], ["Br", "2i", 0.2816, 0.0196, 0.4396]], "relaxed_in": "r²SCAN+rVV10", "starting_structure": "a measured one from the Crystallography Open Database"}, "values": {"band_gap_eV": 4.84, "gap_type": "indirect", "valence_top_at": "near k = (0.28, 0.25, 0.06)", "conduction_bottom_at": "near k = (0.5, −0.21, 0.25)", "least_direct_gap_eV": 4.88, "least_direct_gap_at": "near k = (0.33, 0.42, 0.08)", "band_gap_with_spin_orbit_eV": 4.84}, "ground_state": {"method": "r²SCAN+rVV10", "program": "dft", "energy_above_hull_meV_per_atom": 231, "band_gap_eV": 3.97, "magnetic_order": "none"}, "notes_on_the_results": {"notes": ["Spin–orbit coupling doesn't change the gap in r²SCAN on this structure, and so is taken not to change HSE06's.", "The remaining notes are on the crystal's structure and ground state.", "Its volume ends 6% smaller than in the measured structure from which it began. The calculation leaves out thermal and zero-point expansion."]}, "run_times": {"this_property": ["HSE06 single point with band energies (68 atoms, 8 k-points, bands at 8 k-points): 46 s on 32 vCPUs (Intel Xeon).", "r²SCAN single point, 2 runs (68 atoms): 15 s (18 k-points) and 76 s (64 k-points) on 16 vCPUs.", "r²SCAN single point with band energies, 2 runs (68 atoms, 18 k-points): 43 s (bands at 46 k-points) and 50 s (bands at 78 k-points) on 16 vCPUs (Intel Xeon).", "r²SCAN+SOC single point with band energies (68 atoms, 18 k-points, with a search for the band edges over many further k-points): 36 s on 16 vCPUs (Intel Xeon).", "Together these used 83 vCPU-minutes.", "Of these, the runs added for a study of the band edges with spin–orbit coupling (methods run: r²SCAN, r²SCAN+SOC) used 59 vCPU-minutes.", "A calculation may also rest on runs that weren't added for it."]}}